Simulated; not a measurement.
{"step": "MoO2Br2* + H* → MoO2Br* + HBr*", "face": "hexagonal MoSi₂(10-11)", "about": "Part of a network of reactions for the thermal atomic layer deposition of MoSi2 on itself. The slab was cut from the crystal at rev-vdW-DF2's lattice (a = 4.612, c = 6.600 Å), and is 6.8 Å thick, with its lowest 45% of atoms held and Si outermost. In rev-vdW-DF2 it had the lowest surface energy, by only 0.7%, of 24 endings of 6 low-index faces that aren't polar, each in its smallest cell, at chemical potentials midway between those of the film's equilibria with its two neighbouring solids. In rev-vdW-DF2's tests of this slab with Cl, CO and an adatom, a finer k-mesh than the energies' moved an energy of adsorption by up to 0.02 eV (1.5%), a wider cell (where the site was the same) by 0.02 eV (1.3%), and more held layers by 0.03 eV (2.0%), where the percentages are of those energies' mean size. The solid MoSi2 of a cycle's reactions is the usual form, against which this one's static energy is +0.028 eV an atom in rev-vdW-DF2. The film is taken to be this form of the crystal, though it may grow in another, or be amorphous.", "method": "Plane-wave PAW DFT in our DFT code. rev-vdW-DF2 made the structures and vibrations, from starts that learned potentials proposed, and r²SCAN+rVV10, optB88-vdW and RPBE are single points on those structures. optB88-vdW is close kin to rev-vdW-DF2, so their agreement shows little, and RPBE has no dispersion, so it binds large fragments too weakly. A star marks what is adsorbed. Each fragment is alone in its cell on a clean face, where a film that grows is crowded and rough. Energies are electronic, with no zero-point energy unless they say so. The slab is Mo18Si42, with its lowest 27 atoms held, in a cell of 1.07 nm² by 22.5 Å, with a dipole correction. Its k-mesh is 2×2 shifted for structures and 3×3 for energies, which are extrapolated from a Gaussian smearing of 0.2 eV. Each energy had a search for lower electronic states. rev-vdW-DF2's also tested for a magnet, and the other methods have spin only where it found one. Wavenumbers are with the slab held still, so by the reduced mass the stretch of a bond to one of its atoms is too low, by up to about half where that atom is much the lighter. Reactants and products are each at their lowest found, and apart, from runs that aren't among those timed here. For a metal complex that any cycle doses, a whole silane, H2, O2, O3 and N2O, that is only among the forms in which it lands from the gas. Atoms count as bonded within 1.22 times the sum of their covalent radii plus 0.1 Å, and hollows of different stacking aren't told apart.", "search": "The learned potential PET-MAD began 18 scans and 40 guesses with the bonds half made, and refined the lowest, which it also tried at 24 other places. Another learned potential climbed from 32 copies of the lowest tops. DFT tried 4 of the lowest paths, and a lower one may exist. Moves between sites and conformers are taken to be faster than the step. One calculator jumped between all these structures, which is the likely cause of any warning on its trajectory's energy.", "known_errors": ["Against 15 barriers of small molecules on Ru, Rh, Ir and NiAl, derived from measurements (three are those of functionals that match molecular beams, one of them RPBE), the mean absolute error was 0.41 eV (46% of the mean size) in rev-vdW-DF2, 0.50 (55%) in r²SCAN+rVV10, 0.35 (39%) in optB88-vdW and 0.16 (18%) in RPBE. On average rev-vdW-DF2 put the 7 from the gas 0.56 eV (77%) too low, the 5 splittings on the surface 0.29 eV (31%) too low and the 3 recombinations 0.28 eV (22%) too high. In rev-vdW-DF2, 29 differences between them of over 0.2 eV (0.87 on average) were 58% off, and 86% had the right sign. So rev-vdW-DF2 missed our pass mark (0.2 eV and 25%, with differences under 50% off and 85% right in sign). RPBE met it. Trends between faces are barely tested. No measured case had a halogen, a precursor or a large ligand, or was on Mo or a silicide.", "In all 26 whole reactions that were checked against tabulated enthalpies (of metal halides, carbonyls and RuO₄), all four methods put the way from the gaseous precursor to the film too far uphill, by a mean 1.6 to 1.9 eV a molecule (47% to 57% of the mean size). Their spread doesn't show this error, and how it's shared among the steps is unknown.", "A random 162 steps were searched again on PET-MAD alone, about three times as hard and from another seed. In rev-vdW-DF2 its top was over 0.1 eV lower (about 14% of a typical barrier) in 24, and that much higher in 11. Only 10 of the lower ones were converged saddles that lead to the products, and those were at most 0.5 eV lower.", "As a test of the program alone, VASP made r²SCAN+rVV10 single points on the same structures for 1099 steps of smaller fragments without spin. Its barriers differed from our DFT code's by a mean 0.004 eV (0.6% of their mean size), and by at most 0.03."], "outcome": "The top is a saddle that was converged on DFT's forces, with a negative curvature along its mode. DFT relaxations from its two sides gave the structures before and after it. Those could stop at 0.05 eV/Å, so either may be a shelf and no true minimum.", "top_above_the_reactants_eV": {"rev-vdW-DF2": 1.47, "r²SCAN+rVV10": 1.66, "optB88-vdW": 1.44, "RPBE": 1.32, "range": "0.34 eV, 23% of their mean size (0.22 eV without RPBE)"}, "reaction_energy_eV": {"rev-vdW-DF2": 1.08, "r²SCAN+rVV10": 1.31, "optB88-vdW": 1.06, "RPBE": 0.81, "range": "0.50 eV, 47% of their mean size (0.25 eV without RPBE)", "signs": "agree"}, "rates": {"about": "By transition-state theory, at kT/h over the highest in free energy of the top and the two sides, with no tunnelling, diffusion or count of equivalent paths. Where two fragments meet, a constant is per site, and is to be multiplied by both coverages. The adsorbate's atoms vibrate harmonically on a rigid slab, with imaginary modes and those under 50 cm⁻¹ raised to that, which understates the entropy of what is loosely bound.", "°C": [200, 300, 400], "forward": {"rev-vdW-DF2_zero_point_change_to_the_top_eV": -0.03, "rev-vdW-DF2_prefactor_over_the_top_at_300_°C_per_s": "1.8e+13", "log10_rate_constant_per_s": {"rev-vdW-DF2": [-2.1, 0.6, 2.5], "r²SCAN+rVV10": [-4.2, -1.1, 1.1], "optB88-vdW": [-1.8, 0.9, 2.8], "RPBE": [-0.6, 1.9, 3.7], "range": [3.6, 3.0, 2.6], "range_without_RPBE": [2.4, 2.0, 1.7]}}, "backward": {"rev-vdW-DF2_zero_point_change_to_the_top_eV": 0.0, "rev-vdW-DF2_prefactor_over_the_top_at_300_°C_per_s": "9.6e+11", "log10_rate_constant_per_s": {"rev-vdW-DF2": [7.9, 8.6, 9.1], "r²SCAN+rVV10": [8.2, 8.9, 9.3], "optB88-vdW": [7.9, 8.7, 9.1], "RPBE": [6.5, 7.5, 8.2], "range": [1.7, 1.4, 1.1], "range_without_RPBE": [0.3, 0.3, 0.2]}}}, "in_rev-vdW-DF2": {"apart": {"MoO2Br2*": "Mo to 2 Mo and 3 Si; Br to 1 Si; O to 1 Mo and 1 Si; O to 1 Si", "H*": "H to 1 Mo and 1 Si", "MoO2Br*": "Mo to 2 Mo and 3 Si; O to 1 Si; O to 1 Mo and 1 Si", "HBr*": "no bond to the slab"}, "along_the_path": {"before": {"eV_against_the_top_on_the_structures_mesh": -1.34, "parting_Mo1–Br3_Å": 2.56, "forming_Br3–H6_Å": 3.3, "bonded": "Mo to 2 Mo and 3 Si; Br to 1 Si; O to 1 Mo and 1 Si; O to 1 Si; H to 1 Mo and 1 Si"}, "top": {"eV_against_the_top_on_the_structures_mesh": 0.0, "parting_Mo1–Br3_Å": 3.04, "forming_Br3–H6_Å": 1.47, "bonded": "Mo to 2 Mo and 3 Si; O to 1 Mo and 1 Si; O to 1 Si"}, "after": {"eV_against_the_top_on_the_structures_mesh": -0.35, "parting_Mo1–Br3_Å": 4.88, "forming_Br3–H6_Å": 1.46, "bonded": "Mo to 2 Mo and 3 Si; O to 1 Mo and 1 Si; O to 1 Si"}}, "at_the_top": {"bonds_to_the_slab_Å": {"Mo1–Si(s)": [2.5, 3.16, 3.19], "Mo1–Mo(s)": [2.88, 2.91], "O4–Si(s)": [1.74], "O4–Mo(s)": [2.17], "O5–Si(s)": [1.68]}, "own_bonds_Å": {"Mo1–Br2": 2.48, "Mo1–Br3": 3.04, "Mo1–O4": 1.96, "Mo1–O5": 1.91, "Br3–H6": 1.47}, "bader_charge_e": -1.72, "bader_charges_e": {"Mo1": 1.33, "Br2": -0.44, "Br3": -0.13, "O4": -1.32, "O5": -1.29, "H6": 0.13}, "work_function_eV": {"clean": 5.07, "with_it": 5.0}, "d_band_centre_of_the_bonded_atoms_when_clean_eV": -0.19, "largest_move_of_a_slab_atom_Å": 0.54, "wavenumbers_cm-1": "29i 42 48 59 73 109 119 169 190 241 274 334 392 414 464 617 641 2108", "structure_Å": "Mo1 0.00 0.00 0.97; Br2 1.45 -0.57 2.91; Br3 -0.22 2.29 2.96; O4 -1.73 0.82 0.54; O5 -0.89 -1.69 0.90; H6 -0.78 3.35 2.10; Mo(s) 0.66 -1.04 -1.66; Mo(s) -0.77 1.78 -1.15; Si(s) 1.69 1.12 -0.49; Si(s) -1.53 -2.33 -0.52; Si(s) 2.74 -1.34 0.03; Si(s) -3.33 0.29 0.11"}}, "run_times": ["a search for a fragment's poses with the learned potential PET-MAD (65 atoms): 764 s on 16 vCPUs (Intel Xeon).", "a search for a step's saddles with the learned potential PET-MAD (66 atoms): 1,847 s on 16 vCPUs (AMD EPYC).", "rev-vdW-DF2 search for a saddle and its ends in our DFT code, with the learned potential PET-MAD choosing the steps, 2 runs (66 atoms): 301 to 751 s each on 16 vCPUs (AMD EPYC, Intel Xeon).", "rev-vdW-DF2 relaxation of a slab in our DFT code (60 atoms): 35 s on 16 vCPUs (Intel Xeon).", "rev-vdW-DF2 single point on a slab in our DFT code, with a search for lower electronic states, 3 runs (60 to 66 atoms): 17 to 204 s each on 16 vCPUs (AMD EPYC, Intel Xeon).", "r²SCAN+rVV10 single point on a slab in our DFT code, with a search for lower electronic states, 2 runs (60 to 66 atoms): 61 to 99 s each on 16 vCPUs (AMD EPYC).", "optB88-vdW single point on a slab in our DFT code, with a search for lower electronic states, 2 runs (60 to 66 atoms): 28 to 101 s each on 16 vCPUs (AMD EPYC, Intel Xeon).", "RPBE single point on a slab in our DFT code, with a search for lower electronic states, 2 runs (60 to 66 atoms): 29 to 34 s each on 16 vCPUs (AMD EPYC, Intel Xeon).", "searches for saddles and their ends with a learned potential, and not DFT (66 atoms): 37 s on one shared H100.", "rev-vdW-DF2 force constants of an adsorbate by finite differences in our DFT code (66 atoms): 369 s on 16 vCPUs (Intel Xeon)."]}